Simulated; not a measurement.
{"formula": "SrNiF5", "space_group": "C2/c", "property": "orbital make-up of the electronic states", "method": {"name": "r²SCAN+U (U = 2.4 eV on Ni), with Löwdin's projections of the states", "program": "our DFT code", "known_error": "In our tests on eleven compounds of Cr to Ni, VASP's U, which acts on other orbitals than our DFT code's, gave the d states 1 to 9 points more of the valence edge, in one made the lowest empty state another band's, and moved the d states' centre up by up to 0.4 eV and the anion's p down by up to 0.6 in the five where those were compared, while another choice of orbitals often changes a share by 10 to 60% of itself."}, "notes": ["Our DFT code projects the states on free atoms' orbitals, made orthogonal by Löwdin's method, and our own script averages over energy, so counts and shares are approximate.", "A shell's centre is the mean energy of the middle 80% of its filled states, over all its element's atoms, and its marks are the means around their 10% and 90% points. Its count includes its share of the bonds, so a formally empty shell has one too.", "What a shell has below the lowest energy that is counted, as in the 2s bands of N, O and F, is left out, so its count can be short.", "Energies are from the valence-band top, and states are counted down to −12 eV. A shell may have gaps between its marks, so its centre is a mean and needn't be a level. Weight in a distant band can pull a mark far out, and the centre too.", "The U lowers the filled states of the shell that it acts on and raises the empty ones, so these figures depend on its size.", "The shares of the highest filled and the lowest empty state are means over any states that are degenerate with them. Those within 0.3 eV can differ, since a flatter band nearby can outweigh that state.", "The rest of the states lies in shells that aren't named, such as most elements' outer s, or in no orbital, as between the atoms. Most metals' empty p shells aren't projected on, so their neighbours' counts and shares take in part of that weight.", "The empty d shell of Sr is projected on for the shares, and not for the counts.", "The d shell of Sr is wide enough to take in part of the neighbours' states, so its weight in the filled states can be too high.", "The remaining notes are on the crystal's structure and ground state.", "In our tests on five chlorides and bromides, the gap in r²SCAN with a U was up to 1.5 eV too narrow. We have tested no fluoride, whose gap may be several eV too narrow.", "r²SCAN+U can choose the wrong magnetic order, or give one to a crystal that really has none."], "caution": "The crystal's structure or ground state is in some doubt; see the notes after the results.", "values": {"filled_shells": {"Ni 3d": {"electrons_per_atom": 7.8, "centre_eV": -2.8, "lower_mark_eV": -4.7, "upper_mark_eV": -0.5}, "F 2p": {"electrons_per_atom": 5.7, "centre_eV": -2.16, "lower_mark_eV": -4.2, "upper_mark_eV": -0.7}}, "shares_within_0.3_eV_of_the_valence_band_top_percent": {"F 2p": 61, "Ni 3d": 36, "Sr 4d": 1, "the rest": 2}, "shares_within_0.3_eV_of_the_conduction_band_bottom_percent": {"Ni 3d": 54, "F 2p": 41, "Sr 4d": 1, "the rest": 3}, "shares_of_the_highest_filled_state_percent": {"F 2p": 65, "Ni 3d": 32, "Sr 4d": 1, "the rest": 2}, "shares_of_the_lowest_empty_state_percent": {"Ni 3d": 56, "F 2p": 39, "Sr 4d": 1, "the rest": 5}}, "structure": {"cell": {"a": 9.234, "b": 6.414, "c": 7.973, "beta": 115.95}, "sites": [["Sr", "4e", 0, 0.4496, 0.25], ["Ni", "4a", 0, 0, 0], ["F", "4e", 0, 0.0619, 0.25], ["F", "8f", 0.0154, 0.2833, 0.977], ["F", "8f", 0.2134, 0.0221, 0.6105]], "relaxed_in": "r²SCAN+U (U = 2.4 eV on Ni)", "starting_structure": "a calculated one, made by putting other elements into a structure from the Materials Project or the Crystallography Open Database and relaxing it with the learned potential PET-OMat"}, "ground_state": {"method": "r²SCAN+U", "program": "our DFT code", "energy_above_hull_meV_per_atom": 31, "magnetic_order": "antiferromagnetic"}, "notes_on_the_results": {"notes": ["The remaining notes are on the crystal's structure and ground state.", "The crystal lies 31 meV per atom above another structure of this formula, one built by analogy with a form of BaMnF₅, in space group P2_12_12_1.", "The electrons with a U may settle in several states, and this is the lowest that a search found in this cell."]}, "run_times": {"this_property": ["Our DFT code, r²SCAN+U single point with density of states, 2 runs (14 atoms, 6×6×6 k-mesh, 12×12×12 k-mesh for the density of states, spin-polarised): 2.8 to 3.4 min each on 16 vCPUs (AMD EPYC).", "Of these, the runs added for the analysis of the shells (methods run: r²SCAN+U) used 45 vCPU-minutes.", "Of these, the runs added for the analysis of the band edges (methods run: r²SCAN+U) used 55 vCPU-minutes.", "A calculation may also rest on runs that weren't added for it."]}}